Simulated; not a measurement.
{"film": "amorphous In–Ga oxide (In:Ga = 1:2)", "defect": "an oxygen vacancy", "method": "Plane-wave PAW DFT in VASP 6.6.1, with the potentials In_d, Ga_d_GW, Zn, O and H, at 450 eV, in a periodic amorphous cell of about 72 metal atoms, made self-consistent at the one k-point (¼, ¼, ¼). Each run begins with a rough one in PBEsol, which in a charged cell gives a BRMIX warning, as it starts from neutral atoms. Every run is a single point at a structure that r²SCAN relaxed in our DFT code, in a cell that a learned potential had quenched. A defect's structure is a minimum from a search about one site. It needn't be the lowest there, nor its charge the stable one. The cell has one defect for about 100 O, and a uniform background cancels any charge. Its O are matched to the perfect film's by the least movement, which also names any vacant site, and a distance from the defect is from the nearest of that site and its H. r²SCAN and LAK are meta-GGAs, and HSE06 is a screened hybrid. A shift is a core electron's binding energy, as XPS sees it, less its element's mean in the perfect cell. An initial-state shift has no hole, and is that of the depth of r²SCAN's 1s level, for the metals too. A shift with the hole comes from the cost in total energy of taking an electron from one atom's O 1s, In 3d, Ga 2p or Zn 2p shell and out of the cell, while the valence electrons relax, without spin, and the atoms and the other core electrons are held. That cost less the 1s level's depth is set against its mean over eight O, or two atoms of that metal, drawn at random from the perfect cell, and the difference is added to the initial-state shift. A defect's cell is aligned with the perfect one on the levels of the half of the atoms that lie furthest from the defect. The atoms described are any hydroxyl's O, the nearest metal to any H on metal and, where electrons are trapped, the nearby metal or pair of metals whose spheres gain most s electrons in r²SCAN. Beside an H, those must also match the metals that hold the electrons in our DFT code. If that leaves no O or no metal, the most changed one is added, which is that within 4 Å whose 1s level the defect moves most, up or down. In, Ga and Zn count as bonded to O within 2.65, 2.35 and 2.5 Å, and to H within 2.45, 2.2 and 2.25, and H to O within 1.3.", "film's_making": "The film is modelled by 8 cubic, periodic and stoichiometric cells of 180 atoms, with no surface and no hydrogen of their own. A learned potential cooled each from a melt, at 10 K/ps from 1,900 to 700 K, at no pressure. r²SCAN relaxed the cells to zero pressure, though a cube keeps a shear stress of about 1 GPa, and aged them: it put a vacancy (neutral, and +2) or a proton at each O, or a hydride beside each metal atom, relaxed, undid that and relaxed again, and kept any form that was over 0.04 eV lower with no O–O or metal–metal bond. A wider search can still find lower ones. A sputtered or ALD film isn't made so, and its structure may differ.", "known_errors": "An initial-state shift can have the wrong sign beside a defect: in our first 450 or so defects, r²SCAN's hole added 0.4 to 1.0 eV at a hydroxyl, and took 0.3 to 1.0 eV from a metal with trapped electrons, 0.2 ± 0.1 from a hydride's metal and 0.1 ± 0.2 from an O beside a vacancy. Beside a charged defect that was alone, with no free carriers, the shifts would be roughly 0.2 eV higher for each positive charge and lower for each negative one, which can be 100% of them, and that isn't added. The few drawn atoms leave the zero of the shifts with a hole unsure by about 0.04 eV, or 8% of a shift of 0.5 eV. In five defects' cells, a cutoff of 600 eV or four k-points moved r²SCAN's shifts by at most 0.01 eV, or 2% of their mean size. Between gases, such shifts were within about 5% of those of PySCF with all electrons, though each metal had only two or three gases. No larger cell was tried, and no second code has repeated a film.", "lab_check": "Against hydroxyls' measured O 1s shifts in eight crystalline hydroxides and oxyhydroxides, r²SCAN's were 14% (0.16 eV) off on average, mostly too small, which passes our bar of 25%. LAK's and HSE06's were 12% off. In amorphous InGaZnO₄, ZnGa₂O₄ and ZnAl₂O₄, seven separations of O 1s from a metal's line, less the same in that metal's own oxide, were 92% (0.23 eV) off in r²SCAN, which misses that bar, though the sources themselves scatter by 0.1 to 0.3 eV. The shifts of metal–metal bonds in GaSe and InSe had the right sign and were 33% too small, but are too few for a test. No shift at a vacancy or a hydride was checked.", "series": "XPS shifts: oxygen vacancies in amorphous In–Ga oxide (In:Ga = 1:2)", "cell": {"name": "cell 8, site 95", "atoms_with_no_defect": "In24 Ga48 O108", "side_Å": 13.18, "film's_density_g/cm³": 5.82}, "charge": "+2", "metals_about_the_vacant_site_in_the_perfect_film": "InGa3", "atoms_within_4_Å_of_the_defect_or_described_below,_by_their_numbers_in_this_cell,_xyz_in_Å": "the vacant site: 0.00 0.00 0.00; O 124: 0.26 0.42 1.51; Ga 62: -1.02 -0.89 1.17; Ga 41: 0.16 2.10 0.85; O 166: -2.48 -0.15 0.23; O 162: -1.17 -2.51 0.17; O 106: 1.47 -2.20 0.91; In 9: -2.15 1.17 -1.45; O 95: 1.49 2.44 -0.39; O 176: -1.31 2.65 -0.26; O 149: -0.24 1.21 -2.79; Ga 39: 2.75 -1.54 -0.24; O 87: 3.15 -0.02 0.73; O 109: 2.46 -1.17 -2.01; Ga 35: 0.45 -3.45 0.05; O 82: -1.46 -1.24 2.92; In 17: 2.32 -0.51 2.58; In 12: 0.59 3.16 -2.20; In 19: 1.34 -0.15 -3.72", "atoms": [{"line": "O 1s of atom 106", "is": "the most changed O within 4 Å", "neighbours_(and_how_many_O_each_metal_has)": "Ga at 1.83 Å (4 O), Ga at 1.85 Å (4 O), In at 2.53 Å (6 O)", "from_the_defect_Å": 2.79, "in_the_perfect_film": "Ga at 1.85 Å (4 O), Ga at 1.89 Å (4 O), In at 2.45 Å (5 O)", "moved_from_there_Å": 0.31, "initial-state_shift_in_r²SCAN_eV": -0.1, "of_which_the_change_from_the_perfect_film_eV": -0.41, "shift_with_the_hole_eV": {"r²SCAN": -0.19, "LAK": -0.19, "HSE06": -0.2}}, {"line": "In 3d of atom 19", "is": "the most changed metal within 4 Å", "neighbours": "O at 2.02, 2.07, 2.28, 2.28, 2.32 and 2.56 Å; nearest metal In at 3.07 Å", "from_the_defect_Å": 3.96, "in_the_perfect_film": "O at 2.05, 2.09, 2.18, 2.22, 2.29 and 2.40 Å; nearest metal In at 3.06 Å", "moved_from_there_Å": 0.06, "initial-state_shift_in_r²SCAN_eV": 0.35, "of_which_the_change_from_the_perfect_film_eV": 0.39, "shift_with_the_hole_eV": {"r²SCAN": 0.28, "LAK": 0.27, "HSE06": 0.28}}], "other_atoms_within_4_Å": {"columns": "the atom (and its neighbours), its distance from the defect in Å, its initial-state shift in r²SCAN, and the change in that from the perfect film, in eV", "rows": ["O 124 (InGa2, was In2Ga) 1.58 0.26 0.28", "Ga 62 (4 O) 1.79 0.32 -0.03", "Ga 41 (4 O, was 5 O) 2.27 0.40 0.09", "O 166 (InGa2) 2.50 0.36 0.02", "O 162 (InGa2) 2.77 0.50 0.04", "In 9 (6 O) 2.84 0.27 -0.26", "O 95 (In2Ga2) 2.89 -0.16 -0.13", "O 176 (InGa2) 2.97 0.61 0.04", "O 149 (In4) 3.05 0.41 0.04", "Ga 39 (4 O) 3.16 0.17 -0.08", "O 87 (In2Ga) 3.24 -0.29 -0.17", "O 109 (InGa2) 3.39 0.21 -0.14", "Ga 35 (4 O) 3.48 0.01 -0.20", "O 82 (InGa2) 3.49 0.04 -0.28", "In 17 (6 O, was 5 O) 3.51 0.08 0.24", "In 12 (5 O) 3.90 0.25 -0.14"]}, "initial-state_shifts_in_r²SCAN_of_the_cell's_107_O": {"mean_change_from_the_perfect_film_of_the_10_within_4_Å_eV": -0.07, "greatest_eV": {"here": 1.02, "at_the_same_sites_in_the_perfect_film": 0.97}, "number_over_+0.8_eV": {"here": 2, "at_the_same_sites_in_the_perfect_film": 3}}, "rough_addition_to_the_shifts_beside_the_defect_if_it_were_alone,_with_no_background_or_free_carriers,_as_a_point_charge_in_the_film's_calculated_static_permittivity_eV": 0.4, "mean_seconds_for_one_hole_on_16_vCPUs,_with_the_last_two_starting_from_r²SCAN's_orbitals": {"the start in PBEsol": 239, "r²SCAN": 370, "LAK": 474, "HSE06": 2448}, "run_times": ["r²SCAN ground state, with core levels and field gradients, in VASP, 2 runs (179 to 180 atoms): 716 to 852 s each on 16 vCPUs (AMD EPYC, Intel Xeon).", "single points with a core hole in r²SCAN, then LAK, then HSE06, in VASP, 2 runs (179 atoms): 3,490 to 3,574 s each on 16 vCPUs (Intel Xeon).", "LAK ground state, with core levels and field gradients, in VASP (179 atoms): 874 s on 16 vCPUs (Intel Xeon).", "HSE06 ground state, with core levels and field gradients, in VASP (179 atoms): 4,653 s on 16 vCPUs (AMD EPYC)."]}